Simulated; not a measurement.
{"formula": "ZnTa2O6", "space_group": "P4_2/mnm", "property": "the electronic and static permittivities, Born charges and optical vibrations at Γ", "method": {"name": "the dielectric response, starting from the crystal as relaxed in r²SCAN+D4", "program": "our DFT code", "run_in": "r²SCAN+D4", "as_run": ["Our DFT code calculated the response to a field by perturbation theory in r²SCAN, and the vibrations at Γ from displacements in r²SCAN+D4, for the relaxed crystal."], "by_quantity": ["birefringence: r²SCAN, of the electrons alone, at long wavelengths; in size", "electronic permittivity: r²SCAN", "refractive index: r²SCAN, of the electrons alone, at long wavelengths"], "in_general": "Perturbation theory gives the electronic permittivity and, except in most magnets, the Born charges. Where it can't take the ground state's functional, another stands in. Harmonic vibrations give the ions' part. Against measurements, r²SCAN's electronic permittivity was typically 5% off (HSE06's 2%), at worst 31% high or 66% low, and the top frequency 3%. Across 120 crystals, r²SCAN's static permittivity was typically 4% off below 20, and 21% above. Our DFT code gives the electrons' response and force constants. A repeat uses VASP. Our own scripts take slopes where runs give only forces or Berry phases, impose symmetry and sum rules, find the modes, and apply Gonze and Lee's formulas.", "caveats": ["This is the trirutile form. The usual form is orthorhombic, so a measurement may be of that."]}, "notes": ["Our DFT code calculated the response to a field by perturbation theory in r²SCAN, and the vibrations at Γ from displacements in r²SCAN+D4, for the relaxed crystal."], "structure": {"cell": {"a": 4.729, "c": 9.179}, "sites": [["Zn", "2a", 0, 0, 0], ["Ta", "4e", 0, 0, 0.3321], ["O", "4f", 0.3106, 0.3106, 0], ["O", "8j", 0.2958, 0.2958, 0.3232]], "relaxed_in": "r²SCAN+D4", "starting_structure": "a calculated one from the Materials Cloud three-dimensional crystals database, as copied in the data set Massive Atomic Diversity"}, "values": {"electronic_permittivity": "5.1 (in r²SCAN)", "static_permittivity": 38.3, "refractive_index": "2.257 (in r²SCAN)", "birefringence": "0.079 (in r²SCAN)", "lowest_optical_vibration_at_Γ_in_cm⁻¹": 30, "highest_vibration_at_Γ_without_the_longitudinal_shift_in_cm⁻¹": 895, "highest_vibration_at_Γ_with_the_longitudinal_shift_in_cm⁻¹": 895}, "notes_on_the_results": {"notes": ["Electronic permittivity ε∞, with the ions held: 4.98 in the plane of a and b and 5.33 along c, with a mean of 5.10. Well below the gap and above the vibrations, the mean gives a refractive index of 2.257, and the birefringence is 0.079, with the higher index for a field along c.", "Born charges in e, as means over directions: Zn +2.65 (principal values +2.29, +2.80 and +2.84), Ta +7.29 (principal values +6.23, +7.78 and +7.87), O1 −2.69 (principal values −4.03, −2.78 and −1.25), O2 −2.96 (principal values −5.42, −2.13 and −1.35).", "Static permittivity, with the ions free and the cell held: 39.0 in the plane of a and b and 36.9 along c, with a mean of 38.3. Of the 33.2 that the ions add to the mean, 13.8 comes from the vibration at 205 cm⁻¹ (kinetic energy 72% O and 23% Ta), 8.43 from that at 267 cm⁻¹ (72% O and 25% Ta) and 4.08 from that at 159 cm⁻¹ (79% Zn and 12% O). The lowest vibration that adds 0.1 or more is at 96 cm⁻¹ (77% Zn and 21% Ta), and adds 0.57. The polar vibrations' mean frequency, weighted by what each adds and taken over inverse squares, is 210 cm⁻¹.", "Optical vibrations at Γ, without the longitudinal shift, run from 30 to 895 cm⁻¹, and number 51. The lowest one's kinetic energy is 99% Ta, and the highest one's 99% O. With the field that a long polar wave brings, the polar vibrations reach 886 cm⁻¹ at most, so the highest frequency is still the 895 of one that isn't polar."]}, "run_times": {"this_calculation": ["Our DFT code, r²SCAN+D4 finite-difference Γ-point phonons with their ground state (18 atoms, 75 k-points): 63 s on 16 vCPUs (Intel Xeon).", "Our DFT code, r²SCAN DFPT permittivity and Born charges with their ground state (18 atoms, 75 k-points, 75-point k-mesh for the density and further k-points of its own for the field's response): 7 s on 16 vCPUs (AMD EPYC).", "Together these used 19 vCPU-minutes."]}}